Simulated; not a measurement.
{"formula": "CuGaAl6", "space_group": "P4/mmm", "property": "electric field gradients and quadrupole couplings", "method": {"name": "r²SCAN", "program": "dft", "known_error": "In our tests on 74 crystals, 83 quadrupole couplings of various elements lay typically 10% from the measured ones, and within 25% four times in five, though small ones can be far off."}, "notes": ["The gradients are for atoms at rest. Vzz is the tensor's principal value of largest size. A coupling is the size of eQVzz/h, for the isotope's tabulated quadrupole moment Q (Stone, IAEA, INDC(NDS)-0833, 2021). A site's number counts its element's sites in the structure's order."], "caution": "Some of these results are doubtful; see the notes after them.", "structure": {"cell": {"a": 3.953, "c": 7.862}, "sites": [["Cu", "1a", 0, 0, 0], ["Ga", "1b", 0, 0, 0.5], ["Al", "1c", 0.5, 0.5, 0], ["Al", "1d", 0.5, 0.5, 0.5], ["Al", "4i", 0, 0.5, 0.2384]], "relaxed_in": "r²SCAN", "starting_structure": "a calculated one from the Alexandria database"}, "values": {"sites": {"Cu": {"Vzz_1e21_V_per_m2": 0.12, "asymmetry": 0.0, "Vzz_axis": "along c", "isotope": "63Cu", "quadrupole_coupling_size_MHz": 0.659, "highest_NQR_line_MHz": 0.329}, "Ga": {"Vzz_1e21_V_per_m2": null}, "Al1": {"Vzz_1e21_V_per_m2": -0.57, "asymmetry": 0.0, "isotope": "27Al", "quadrupole_coupling_size_MHz": 2.0, "highest_NQR_line_MHz": 0.601}, "Al2": {"Vzz_1e21_V_per_m2": -0.5, "asymmetry": 0.0, "isotope": "27Al", "quadrupole_coupling_size_MHz": 1.78, "highest_NQR_line_MHz": 0.533}, "Al3": {"Vzz_1e21_V_per_m2": -0.54, "asymmetry": 0.2, "isotope": "27Al", "quadrupole_coupling_size_MHz": 1.93, "highest_NQR_line_MHz": 0.574}}}, "ground_state": {"method": "r²SCAN", "program": "dft", "energy_above_hull_meV_per_atom": 86, "magnetic_order": "none"}, "notes_on_the_results": {"notes": ["In 10²¹ V/m², Vzz comes out as +0.83 (asymmetry 0.00) at Ga. That isn't given as a value, since it changes much with the k-points.", "At Cu, a coarser mesh of k-points changes the gradient by 28%.", "By Löwdin's projections, Cu's d orbitals hold 9.68 electrons, and dxy + dx²−y² − (dxz + dyz)/2 − dz² is +0.01, with z along the axis of Vzz. These counts move charge from anions to cations, so they compare only between sites with like neighbours, and to about 0.03 electron. A positive imbalance makes Vzz more positive, but uneven p orbitals, which aren't counted, often outweigh it.", "At Al1, Al2 and Al3, a coarser mesh of k-points may change the gradient by up to a quarter, or by 0.04 × 10²¹ V/m² where it is small."]}, "run_times": {"this_property": ["r²SCAN single point with electric field gradients (8 atoms, 3,150 k-points): 9 s on 16 vCPUs (AMD EPYC).", "r²SCAN single point with electric field gradients (8 atoms, 1,536 k-points): 12 s on 4 vCPUs (AMD EPYC).", "r²SCAN single point (8 atoms, 810 k-points): 16 s on 4 vCPUs (Intel Xeon).", "Together these used 4.3 vCPU-minutes."]}}